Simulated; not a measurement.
{"formula": "Fe2Ni5Cu", "space_group": "I4/mmm", "property": "optical response and colour of a metal", "method": {"name": "r²SCAN", "program": "dft", "known_error": "In our tests on 21 metals, its reflectance near 633 nm missed the measured one by 4 percentage points in the median, but by 19 to 28 in copper, TiN and AuAl₂, and in an earlier test by 38 in VN."}, "notes": ["The spectrum is that of independent particles, without local fields or spin–orbit coupling. The free electrons' damping isn't calculated, but taken as 0.1 eV. The transitions between bands are smeared by 0.1 eV, and their lifetimes, which would smooth peaks and dips, are left out.", "A reflectance is a flat surface's at normal incidence, and the colour is that of its mirror reflection in daylight. They and ε are means over polarisations. The film is free-standing and has that mean ε, and the sunlight is AM1.5G. The sphere is far smaller than the wavelength, and a value for a range is a mean over photon energy.", "These are the figures of the magnetic order that is given, and can change much with that order. The plasma energy and colour can be far off if the moments are false.", "The lowest plasmon is taken as the first energy at which ε₁ rises through zero with an ε₂ under 2, or under 5 if that zero is sharp. The strongest peak of energy loss can lie far higher. Over 8 eV ε₁ often grazes zero, so the plasmon can be many eV wide, and another zero could have counted. Its energy hasn't been tested against measurement.", "The remaining notes are on the crystal's structure and ground state.", "r²SCAN puts the magnetic metals Cr, Fe and Co too low in energy beside many of their compounds, so one that has been made can seem unstable, most of all where that element is among its competing phases.", "r²SCAN can give a metal moments that are too large, or that the real one lacks, and can choose the wrong order."], "structure": {"cell": {"a": 5.037, "c": 6.921}, "sites": [["Fe", "4c", 0, 0.5, 0], ["Ni", "2a", 0, 0, 0], ["Ni", "8f", 0.25, 0.25, 0.25], ["Cu", "2b", 0, 0, 0.5]], "relaxed_in": "r²SCAN", "starting_structure": "a calculated one from the Alexandria database"}, "values": {"unscreened_plasma_energy_of_free_electrons_eV": 6.36, "polarisation_of_plasmon_and_onset": "none, as they are those of the mean ε", "lowest_plasmon_eV": 11.33, "interband_onset_eV": null, "reflectance_percent": {"450 nm": 65, "550 nm": 65, "633 nm": 65, "650 nm": 65}, "permittivity_at_633_nm": {"ε1": -8.4, "ε2": 28}, "interband_ε2": {"0.5 eV": 29, "0.75 eV": 27, "1 eV": 24, "1.25 eV": 31, "1.5 eV": 36, "2 eV": 27, "3 eV": 13, "5 eV": 5.2}, "plasmonic_quality_−ε1/ε2_at_633_nm": 0.3, "colour_CIELAB": {"L*": 85, "a*": -1, "b*": 0, "C*": 1}, "sunlight_absorbed_by_an_opaque_piece_percent": 32, "daylight_through_a_10_nm_film_percent": 16, "width_of_hyperbolic_range_eV": 0.0, "absorption_of_a_small_sphere_in_water_um2_per_um3": {"400 to 700 nm": 12, "700 to 1350 nm": 4.2}, "mean_interband_ε2_from_800_to_2500_nm": 29}, "ground_state": {"method": "r²SCAN", "program": "dft", "energy_above_hull_meV_per_atom": 35, "magnetic_order": "ferromagnetic"}, "notes_on_the_results": {"notes": ["The free electrons' plasma energy is 6.36 eV (6.3 across c and 6.4 along c). With the transitions between bands, the lowest plasmon lies at 11.33 eV, where the mean ε₁ rises through zero and ε₂, with the free electrons' part, is 2.0.", "Up to 8 eV, the mean ε₂ of the transitions between bands has a local peak of 36 at 1.5 eV. It is already over 1 at 0.3 eV, the lowest energy that is looked at, so no onset is given. A clear window, in which it stays under 1 just above the plasmon, is looked for only where the plasmon lies under 5 eV.", "At 633 nm, depending on the polarisation, it reflects 63% across c and 68% along c, a contrast of 5 points.", "The absorption of a small sphere of it in water has no strong, clear peak between 0.5 and 5 eV, but rises to 98 μm² per μm³ by 5 eV. The sphere's plasmon needs ε₁ near −3.5 and a small ε₂.", "From 1.18 eV to 1.30 eV, ε₁ is negative for one polarisation and positive for another. But to count as hyperbolic it has to be larger in size than ε₂ in both, and no such range is 0.05 eV wide. Within that stretch it comes nearest at 1.24 eV, where ε is −1.6 + 29i across c and 1.4 + 39i along c."]}, "run_times": {"this_property": ["r²SCAN single point with independent-particle optics (8 atoms, 10×10×10 k-mesh, 142 bands, k·p interpolation between the k-points, spin-polarised): 6.3 min on 4 vCPUs (AMD EPYC)."]}}